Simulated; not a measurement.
{"material": "amorphous Sr₀.₈La₀.₂O₀.₈N₀.₂ on monolayer MoS₂", "family": "amorphous insulators on monolayer channels", "design": {"channel": "MoS2", "host": "Sr", "guest": "La", "share": 0.2, "nitrogen": 0.2}, "what": "one periodic stack of amorphous Sr₀.₈La₀.₂O₀.₈N₀.₂ and monolayer MoS₂, with two interfaces", "formula": "La11Mo12Sr44H8N11O48S24", "method": "A stack is periodic, with one perfect trigonal prismatic sheet of 12 formula units between the two faces of a film of the insulator. The film was melted and quenched alone by the learned potential PET-MAD, with every mass set to 25 u, and four hydrogens on each face, which extra anions balance (two H₂O in an oxide). Restraints kept it within 21 Å, the anions apart, and each hydrogen on an anion near its face. That potential, with D3's dispersion, laid the sheet on the film and set the stack's height. Then r²SCAN+rVV10 relaxed its atoms for up to about eight steps at Γ, and r²SCAN at one other k-point lined up the sheet and the film's middle by the potentials at their atoms. The insulator's edges are medians over 6 cells of the glass alone, which PET-MAD quenched and r²SCAN relaxed. They are from PBE0 with 1/ε∞ of exact exchange, in one snapshot of PET-MAD's zero-point and 300 K vibrations. The sheet is cut from the 2H crystal, as r²SCAN+rVV10 relaxes that. Its edges are the free sheet's in HSE06, each moved as spin–orbit coupling moves r²SCAN's. The code is our DFT code, but for the crystal, the spin–orbit shifts and the glass's ε∞, which are VASP's.", "check_against_measurements": {"summary": "This method failed its check, against 20 barriers for holes by photoemission on MoS₂ and WS₂ of one or more layers. A change of insulator was 1.31 eV off (root mean square), where 0.5 was allowed and predicting no change gives 1.28. The values were 1.0 eV off, and the worst, one each of TiO₂ and ZnO, 2.5 eV. Three changes of channel on silica were 0.95 eV off, against 0.57. Six conduction edges by internal photoemission were from 0.4 eV too low to 1.4 eV too high. These figures are from before hydrogen was tethered to the anions in the melt. The channel's gap, which the barrier for electrons subtracts, is unchecked, as are the density, the permittivity and the bonds.", "properties": {}}, "caveats": ["The barriers rest on the dipoles of the film's faces, which the potential and the assumed amount of hydrogen set, and the standard errors leave that out. The potential feels no long-range field, and nothing keeps a film unpolarised. So a stack's barriers are for the film's middle, between faces whose own can differ by 2 eV. An insulator that is grown on a sheet may meet it quite differently, and its screening of the sheet's gap isn't included.", "A stack has a gap if r²SCAN gives it over 0.3 eV at its one k-point. The others are averaged in, and the mean is unsound if they are the majority.", "By our own rule, a cell is partly crystallised if its cations' strongest Bragg peak is over half a perfect crystal's. Glassy ones have 0.15 to 0.4 of it, and some lie between.", "The hybrid's gaps of these glasses can miss those of real films by about 2 eV either way. Silica's is 9.9 eV against a measured 8.9 (Afanas'ev and Stesmans, 2000).", "The quick quench leaves defects in some films, such as molecules of water, or silicon with under four anions."], "caution": "Some of these results are doubtful; see the notes after them.", "this_stack": {"electron_barrier_ev": null, "hole_barrier_ev": null, "r2scan_gap_at_one_k_point_ev": 0.022}, "mean_of_all_stacks": {"electron_barrier_ev": null, "hole_barrier_ev": null, "percent_with_a_gap": 0.0}, "partly_crystallised": false, "strongest_bragg_peak_of_the_cations": 0.497, "closest_pair_across_without_hydrogen": {"atoms": "S–Sr", "angstrom": 3.02}, "hydrogens_on_no_anion": 0, "oxygens_with_two_or_more_hydrogens": 0, "quench_ps": 15.0, "structure_from_learned_potential": {"lattice_angstrom": [[11.0, 0.0, 0.0], [-5.5, 9.526, 0.0], [0.0, 0.0, 28.018]], "sites_fractional": [["Mo", 0.1698, 0.6799, 0.0518], ["S", 0.8381, 0.3473, 0.9945], ["S", 0.8368, 0.3489, 0.1051], ["Mo", 0.3365, 0.0164, 0.0517], ["S", 0.0067, 0.6826, 0.9952], ["S", 0.0027, 0.6809, 0.1064], ["Mo", 0.1694, 0.1795, 0.0521], ["S", 0.8377, 0.8485, 0.9948], ["S", 0.8366, 0.8482, 0.1061], ["Mo", 0.3373, 0.5134, 0.0516], ["S", 0.0045, 0.1806, 0.9959], ["S", 0.0016, 0.1801, 0.1069], ["Mo", 0.506, 0.8488, 0.0515], ["S", 0.1706, 0.5136, 0.9958], ["S", 0.1693, 0.5127, 0.1068], ["Mo", 0.5035, 0.347, 0.0505], ["S", 0.1709, 0.0154, 0.9957], ["S", 0.1689, 0.013, 0.1074], ["Mo", 0.6712, 0.6822, 0.0504], ["S", 0.3361, 0.3462, 0.9967], ["S", 0.3379, 0.3468, 0.1072], ["Mo", 0.836, 0.0143, 0.0507], ["S", 0.5041, 0.6801, 0.9962], ["S", 0.5056, 0.6823, 0.1068], ["Mo", 0.6701, 0.18, 0.0504], ["S", 0.337, 0.8495, 0.998], ["S", 0.3384, 0.8495, 0.1068], ["Mo", 0.8382, 0.5151, 0.0498], ["S", 0.503, 0.1803, 0.9951], ["S", 0.5053, 0.1823, 0.1063], ["Mo", 0.0038, 0.8482, 0.0507], ["S", 0.6702, 0.5144, 0.9946], ["S", 0.6719, 0.5159, 0.1045], ["Mo", 0.0039, 0.3468, 0.0509], ["S", 0.6697, 0.0136, 0.9948], ["S", 0.6711, 0.0156, 0.1067], ["Sr", 0.5517, 0.2951, 0.6078], ["O", 0.8851, 0.9366, 0.8499], ["Sr", 0.8519, 0.6303, 0.3007], ["O", 0.8697, 0.131, 0.331], ["Sr", 0.5177, 0.7832, 0.5087], ["Sr", 0.3174, 0.1135, 0.7498], ["O", 0.5616, 0.8405, 0.5978], ["Sr", 0.2864, 0.3647, 0.698], ["Sr", 0.1095, 0.8389, 0.4248], ["O", 0.9168, 0.1908, 0.5001], ["Sr", 0.643, 0.5433, 0.7047], ["O", 0.237, 0.5307, 0.8688], ["Sr", 0.9792, 0.989, 0.3299], ["Sr", 0.2283, 0.7414, 0.294], ["O", 0.0258, 0.8463, 0.6076], ["Sr", 0.6964, 0.1965, 0.3067], ["N", 0.1145, 0.8135, 0.7904], ["O", 0.6948, 0.6445, 0.793], ["La", 0.6065, 0.8419, 0.3104], ["O", 0.8125, 0.7985, 0.6952], ["Sr", 0.9791, 0.9847, 0.5097], ["O", 0.461, 0.6239, 0.7107], ["O", 0.9151, 0.5831, 0.4499], ["O", 0.224, 0.1423, 0.8379], ["O", 0.965, 0.2088, 0.8619], ["La", 0.1845, 0.1043, 0.6085], ["O", 0.9841, 0.515, 0.5526], ["O", 0.4735, 0.1549, 0.6857], ["Sr", 0.3668, 0.6156, 0.6264], ["Sr", 0.3737, 0.0839, 0.5044], ["Sr", 0.718, 0.7003, 0.425], ["N", 0.8599, 0.4861, 0.7271], ["Sr", 0.7595, 0.2804, 0.4878], ["N", 0.606, 0.8324, 0.3932], ["Sr", 0.81, 0.5848, 0.5278], ["Sr", 0.928, 0.1498, 0.6748], ["O", 0.8958, 0.6655, 0.8837], ["O", 0.3541, 0.0276, 0.5885], ["Sr", 0.7762, 0.7892, 0.6114], ["La", 0.3682, 0.8645, 0.8021], ["Sr", 0.7408, 0.0657, 0.5666], ["O", 0.9755, 0.9706, 0.4198], ["O", 0.5026, 0.4858, 0.225], ["La", 0.4843, 0.9691, 0.4067], ["Sr", 0.5487, 0.339, 0.4155], ["Sr", 0.6799, 0.6996, 0.8766], ["O", 0.3437, 0.0906, 0.415], ["O", 0.7356, 0.7616, 0.5152], ["Sr", 0.8975, 0.4566, 0.6341], ["Sr", 0.0397, 0.8301, 0.6955], ["O", 0.0996, 0.4036, 0.4057], ["La", 0.872, 0.6088, 0.797], ["N", 0.0954, 0.8691, 0.2934], ["Sr", 0.48, 0.4536, 0.3091], ["Sr", 0.7152, 0.0789, 0.8417], ["O", 0.7574, 0.3567, 0.843], ["La", 0.1575, 0.7662, 0.5756], ["O", 0.4434, 0.4783, 0.4407], ["N", 0.7414, 0.2148, 0.2144], ["O", 0.1026, 0.3981, 0.6506], ["O", 0.3002, 0.5744, 0.5384], ["O", 0.4661, 0.4622, 0.8727], ["Sr", 0.1993, 0.2386, 0.4259], ["Sr", 0.1221, 0.5546, 0.4767], ["Sr", 0.9073, 0.4502, 0.3826], ["O", 0.2552, 0.2621, 0.3409], ["Sr", 0.8301, 0.0864, 0.416], ["N", 0.5228, 0.798, 0.8319], ["Sr", 0.0237, 0.4281, 0.8337], ["O", 0.7966, 0.0991, 0.7548], ["O", 0.1366, 0.1012, 0.6942], ["O", 0.3582, 0.3513, 0.6149], ["La", 0.6914, 0.2338, 0.7275], ["Sr", 0.3285, 0.0905, 0.3164], ["O", 0.575, 0.0278, 0.4948], ["Sr", 0.3509, 0.5639, 0.2101], ["La", 0.4641, 0.9656, 0.6455], ["O", 0.5457, 0.2861, 0.2808], ["N", 0.1654, 0.4024, 0.7698], ["La", 0.3976, 0.5304, 0.8017], ["Sr", 0.9473, 0.8232, 0.2157], ["O", 0.6936, 0.53, 0.3642], ["O", 0.8273, 0.5689, 0.2169], ["N", 0.4784, 0.9621, 0.3229], ["Sr", 0.0346, 0.146, 0.7882], ["O", 0.7925, 0.8166, 0.2788], ["N", 0.7292, 0.1932, 0.6404], ["O", 0.4529, 0.3579, 0.7615], ["Sr", 0.0943, 0.3427, 0.3148], ["Sr", 0.0874, 0.3368, 0.5633], ["Sr", 0.3524, 0.5953, 0.3917], ["Sr", 0.9713, 0.4627, 0.2132], ["O", 0.9557, 0.0727, 0.5955], ["La", 0.1102, 0.9155, 0.8642], ["La", 0.6105, 0.3757, 0.2064], ["O", 0.2064, 0.6828, 0.2098], ["O", 0.124, 0.3546, 0.2253], ["O", 0.7227, 0.5377, 0.616], ["Sr", 0.2101, 0.3134, 0.8964], ["O", 0.2201, 0.1994, 0.5229], ["N", 0.2404, 0.7607, 0.6544], ["O", 0.5883, 0.3424, 0.5144], ["O", 0.1356, 0.8738, 0.5076], ["Sr", 0.1284, 0.5578, 0.7164], ["O", 0.3816, 0.6202, 0.3016], ["O", 0.282, 0.7518, 0.4279], ["Sr", 0.6778, 0.8326, 0.7531], ["O", 0.9928, 0.5022, 0.3014], ["O", 0.7008, 0.2291, 0.4038], ["Sr", 0.4906, 0.2757, 0.8421], ["Sr", 0.3776, 0.7297, 0.9073], ["O", 0.5209, 0.0967, 0.7885], ["Sr", 0.4225, 0.4333, 0.5263], ["N", 0.3356, 0.9287, 0.8786], ["H", 0.108, 0.2806, 0.2035], ["H", 0.8016, 0.183, 0.1965], ["H", 0.6435, 0.131, 0.208], ["H", 0.2295, 0.748, 0.1839], ["H", 0.7759, 0.3905, 0.8755], ["H", 0.3849, 0.9844, 0.9086], ["H", 0.8986, 0.6383, 0.9163], ["H", 0.917, 0.0308, 0.8641]]}, "structure_after_r2scan": {"lattice_angstrom": [[11.0, 0.0, 0.0], [-5.5, 9.526, 0.0], [0.0, 0.0, 28.018]], "sites_fractional": [["Mo", 0.1785, 0.6977, 0.0512], ["S", 0.848, 0.3609, 0.9946], ["S", 0.8475, 0.362, 0.1044], ["Mo", 0.3491, 0.0295, 0.0512], ["S", 0.0176, 0.696, 0.9937], ["S", 0.0139, 0.6937, 0.1073], ["Mo", 0.1858, 0.1963, 0.0514], ["S", 0.8506, 0.8619, 0.9947], ["S", 0.8503, 0.8632, 0.1054], ["Mo", 0.3509, 0.5196, 0.0514], ["S", 0.0166, 0.1935, 0.9954], ["S", 0.0144, 0.1932, 0.1059], ["Mo", 0.5197, 0.8679, 0.051], ["S", 0.1848, 0.5291, 0.9963], ["S", 0.183, 0.5281, 0.1055], ["Mo", 0.5127, 0.3617, 0.0504], ["S", 0.183, 0.0293, 0.9948], ["S", 0.1813, 0.0273, 0.1071], ["Mo", 0.6835, 0.6948, 0.0504], ["S", 0.3489, 0.3584, 0.9947], ["S", 0.3495, 0.3578, 0.1085], ["Mo", 0.8439, 0.0282, 0.05], ["S", 0.5162, 0.6947, 0.996], ["S", 0.5164, 0.6963, 0.106], ["Mo", 0.6807, 0.1875, 0.0499], ["S", 0.3488, 0.8632, 0.9971], ["S", 0.3494, 0.8625, 0.1066], ["Mo", 0.8526, 0.5333, 0.0495], ["S", 0.5156, 0.1953, 0.9947], ["S", 0.5179, 0.1956, 0.106], ["Mo", 0.0178, 0.8578, 0.0504], ["S", 0.6824, 0.5279, 0.9943], ["S", 0.6845, 0.5296, 0.1046], ["Mo", 0.0157, 0.3602, 0.0503], ["S", 0.6808, 0.0262, 0.9927], ["S", 0.6828, 0.0282, 0.1072], ["Sr", 0.5432, 0.2916, 0.6073], ["O", 0.8713, 0.9261, 0.8519], ["Sr", 0.8465, 0.6286, 0.2989], ["O", 0.8703, 0.1317, 0.3308], ["Sr", 0.5115, 0.7789, 0.5079], ["Sr", 0.3108, 0.1044, 0.7498], ["O", 0.5586, 0.8358, 0.5976], ["Sr", 0.2805, 0.3543, 0.6977], ["Sr", 0.1136, 0.8368, 0.4264], ["O", 0.9202, 0.1893, 0.4997], ["Sr", 0.6326, 0.5332, 0.7049], ["O", 0.2216, 0.5212, 0.8674], ["Sr", 0.9911, 0.0001, 0.3287], ["Sr", 0.2278, 0.7359, 0.2932], ["O", 0.0202, 0.832, 0.6091], ["Sr", 0.6976, 0.1971, 0.3052], ["N", 0.1096, 0.8165, 0.7916], ["O", 0.6799, 0.6344, 0.7938], ["La", 0.609, 0.8408, 0.3101], ["O", 0.8034, 0.7865, 0.6967], ["Sr", 0.9785, 0.984, 0.5091], ["O", 0.4524, 0.6117, 0.7117], ["O", 0.9151, 0.5828, 0.4496], ["O", 0.2134, 0.1357, 0.8413], ["O", 0.9556, 0.201, 0.8617], ["La", 0.1802, 0.096, 0.608], ["O", 0.9796, 0.5091, 0.5533], ["O", 0.471, 0.1602, 0.6859], ["Sr", 0.3696, 0.6113, 0.6266], ["Sr", 0.3723, 0.0801, 0.5042], ["Sr", 0.7331, 0.7116, 0.4233], ["N", 0.8585, 0.4782, 0.7282], ["Sr", 0.7622, 0.28, 0.4888], ["N", 0.6098, 0.8332, 0.3917], ["Sr", 0.8095, 0.5848, 0.5282], ["Sr", 0.9238, 0.1439, 0.676], ["O", 0.8856, 0.65, 0.8825], ["O", 0.3515, 0.0197, 0.5881], ["Sr", 0.7744, 0.7842, 0.6118], ["La", 0.3524, 0.8501, 0.8037], ["Sr", 0.7399, 0.0573, 0.5652], ["O", 0.9735, 0.9635, 0.4187], ["O", 0.5156, 0.5005, 0.2283], ["La", 0.4896, 0.9712, 0.408], ["Sr", 0.5537, 0.3421, 0.4183], ["Sr", 0.6728, 0.6892, 0.878], ["O", 0.346, 0.089, 0.4136], ["O", 0.7333, 0.7613, 0.5147], ["Sr", 0.8876, 0.4493, 0.6343], ["Sr", 0.0333, 0.8273, 0.6967], ["O", 0.1005, 0.4087, 0.4038], ["La", 0.8652, 0.6069, 0.795], ["N", 0.0956, 0.8669, 0.2906], ["Sr", 0.4715, 0.4461, 0.311], ["Sr", 0.705, 0.0697, 0.8425], ["O", 0.7441, 0.3452, 0.8411], ["La", 0.1573, 0.7624, 0.5752], ["O", 0.4258, 0.4613, 0.4395], ["N", 0.7453, 0.2226, 0.2135], ["O", 0.0949, 0.3959, 0.651], ["O", 0.2972, 0.5697, 0.539], ["O", 0.4541, 0.4559, 0.8753], ["Sr", 0.1976, 0.2385, 0.4247], ["Sr", 0.1192, 0.5481, 0.4773], ["Sr", 0.9047, 0.4501, 0.3819], ["O", 0.2389, 0.2448, 0.3382], ["Sr", 0.8314, 0.0863, 0.4156], ["N", 0.5119, 0.7851, 0.8325], ["Sr", 0.0079, 0.4164, 0.8313], ["O", 0.7881, 0.0907, 0.7557], ["O", 0.1258, 0.0926, 0.6955], ["O", 0.3483, 0.3467, 0.6141], ["La", 0.683, 0.2281, 0.7309], ["Sr", 0.3321, 0.0887, 0.3173], ["O", 0.5782, 0.0288, 0.4947], ["Sr", 0.3558, 0.5664, 0.2099], ["La", 0.467, 0.9666, 0.6459], ["O", 0.5418, 0.2834, 0.2789], ["N", 0.1556, 0.3926, 0.7685], ["La", 0.3898, 0.5217, 0.8031], ["Sr", 0.9461, 0.8241, 0.2125], ["O", 0.6892, 0.5295, 0.3636], ["O", 0.8291, 0.5713, 0.2145], ["N", 0.4776, 0.9567, 0.3211], ["Sr", 0.0235, 0.1291, 0.7895], ["O", 0.8062, 0.8257, 0.2781], ["N", 0.7219, 0.1826, 0.6404], ["O", 0.4396, 0.3484, 0.7639], ["Sr", 0.0946, 0.3476, 0.3141], ["Sr", 0.0883, 0.333, 0.5647], ["Sr", 0.3551, 0.5998, 0.3929], ["Sr", 0.9754, 0.4681, 0.2117], ["O", 0.9531, 0.0661, 0.5962], ["La", 0.0997, 0.9078, 0.8665], ["La", 0.6092, 0.3802, 0.2051], ["O", 0.2131, 0.6853, 0.2089], ["O", 0.1277, 0.3594, 0.2243], ["O", 0.7152, 0.531, 0.6165], ["Sr", 0.1958, 0.3055, 0.8974], ["O", 0.2194, 0.1916, 0.5233], ["N", 0.252, 0.7649, 0.6598], ["O", 0.5878, 0.343, 0.5136], ["O", 0.1312, 0.8701, 0.5092], ["Sr", 0.1296, 0.5531, 0.7154], ["O", 0.3731, 0.6122, 0.3023], ["O", 0.2916, 0.7557, 0.4344], ["Sr", 0.6646, 0.8223, 0.7527], ["O", 0.989, 0.5025, 0.2999], ["O", 0.7028, 0.2288, 0.4043], ["Sr", 0.4794, 0.2685, 0.8434], ["Sr", 0.3656, 0.7156, 0.9087], ["O", 0.5068, 0.0821, 0.7893], ["Sr", 0.4172, 0.4278, 0.5256], ["N", 0.3209, 0.9107, 0.8801], ["H", 0.1081, 0.2797, 0.2048], ["H", 0.8076, 0.1875, 0.1988], ["H", 0.6484, 0.138, 0.2063], ["H", 0.2414, 0.7576, 0.1851], ["H", 0.7657, 0.3906, 0.872], ["H", 0.3644, 0.9732, 0.9096], ["H", 0.8994, 0.623, 0.914], ["H", 0.9049, 0.0201, 0.8662]]}, "definitions": "The barrier for holes is the channel's valence edge less the insulator's, and that for electrons is the insulator's conduction edge less the channel's. By our own rule, the glass's valence edge passes over one filled level for every 20 anions, which in oxides usually puts it 0.2 to 0.7 eV under the highest, and with nitrogen can put it further. Its conduction edge passes over up to as many empty levels that are spread over fewer than ten atoms.", "notes_on_the_results": {"caveats": ["Half or more of this design's stacks partly crystallised, so its mean barriers aren't those of a wholly amorphous insulator."], "why_null": "Most of this design's stacks have no gap, so charge can cross their interfaces and pin the line-up. The mean barriers are left null, as are those of each stack with no gap."}, "run_times": ["r²SCAN and HSE06 on the channel in our DFT code, 2 runs (3 to 12 atoms): 8 to 30 s each on 16 vCPUs (AMD EPYC, Intel Xeon).", "melt, quench and vibrations of the glass with PET-MAD, 6 runs (100 atoms): 963 to 1,903 s each on 4 vCPUs (AMD EPYC, Intel Xeon).", "r²SCAN relaxation of the glass in our DFT code, 6 runs (100 atoms): 380 to 931 s each on 16 vCPUs (AMD EPYC, Intel Xeon).", "levels of the glass in our DFT code, once with HSE06 and twice with dielectric-dependent PBE0, 6 runs (100 atoms): 345 to 885 s each on 16 vCPUs (AMD EPYC, Intel Xeon).", "melt and quench of the film with PET-MAD, 16 runs (122 atoms): 843 to 2,478 s each on 4 vCPUs (AMD EPYC, Intel Xeon).", "relaxation of the sheet on the film with PET-MAD and D3, 16 runs (158 atoms): 174 to 564 s each on 4 vCPUs (AMD EPYC, Intel Xeon).", "r²SCAN+rVV10 relaxation of the stack in our DFT code, 16 runs (158 atoms): 90 to 187 s each on 16 vCPUs (AMD EPYC, Intel Xeon)."]}